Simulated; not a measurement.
{"formula": "Cu2Al2Se3S", "space_group": "C2", "property": "point defect", "of": {"defect": "Se vacancy", "site": ["Se", "2a", 0, 0.7332, 0]}, "method": {"name": "DD-RSH-CAM supercell at one k-point, with the atoms held where r²SCAN left them after a search in PBEsol, and corrected for its size", "program": "VASP 6.6.1, with our DFT code for the band gap and the permittivities, and pydefect 0.10.1 for the correction", "known_error": "Seven anion vacancies' levels were 0.2 eV from measured ones on average."}, "notes": ["The remaining notes are on the crystal's structure and ground state.", "r²SCAN puts Cu's and Ag's filled d levels too high, so such a compound's gap is typically 0.6 to 1.1 eV too narrow, and can close."], "caution": "Some of these results are doubtful; see the notes after them.", "values": {"host_band_gap_eV": 3.21, "stable_charges": [2, 0, -1, -2], "transition_levels": [{"charges": "+2/0", "above_valence_band_eV": 1.03, "below_conduction_band_eV": 2.18}, {"charges": "0/-1", "above_valence_band_eV": 2.06, "below_conduction_band_eV": 1.14}, {"charges": "-1/-2", "above_valence_band_eV": 2.72, "below_conduction_band_eV": 0.49}]}, "structure": {"cell": {"a": 12.183, "b": 5.52, "c": 5.516, "beta": 116.53}, "sites": [["Cu", "4c", 0.1179, 0, 0.8519], ["Al", "4c", 0.1227, 0.4793, 0.3787], ["Se", "2a", 0, 0.7332, 0], ["Se", "4c", 0.2502, 0.7341, 0.7502], ["S", "2b", 0, 0.2471, 0.5]], "relaxed_in": "r²SCAN", "starting_structure": "a calculated one from the Open Quantum Materials Database"}, "ground_state": {"method": "r²SCAN", "program": "our DFT code", "energy_above_hull_meV_per_atom": 4, "magnetic_order": "none"}, "notes_on_the_results": {"notes": ["Charges from +2 to −4 were calculated, in a supercell of 48 atoms whose images lie 10.3 Å apart. There, at one mean-value k-point, away from Γ, VASP relaxed 22 defect structures with PBEsol, and then, with r²SCAN, the best at each charge that the defect held. A relaxation stops, often at its first step in the second functional, once it is predicted to gain under 4 meV more in the first or 8 meV in the second, and that gain is counted. One that runs out of steps may have up to 50 meV left. The size correction (after Kumagai and Oba) uses a static permittivity of 8.5 to 8.9 by axis. Of two sites it is on the one that is lowest at a charge of +2, by 0.15 eV in PBEsol. Its other charges were started only there, and on another site its levels may differ.", "VASP then ran DD-RSH-CAM on six of the defect's structures and on the perfect cell, with the atoms held. Those are the states that were stable in r²SCAN or might become so, and the hybrid hasn't tested any other charge. The valence-band top is the perfect cell's highest level, moved by r²SCAN's step from its k-point to the true top, and the gap of 3.2 eV is DD-RSH-CAM's by our DFT code. DD-RSH-CAM's share of exact exchange falls from 100% at short range to 15% at long range, which is the inverse of the crystal's electronic permittivity, and is half way between at 0.4 Å. In our tests DD-RSH-CAM gives Cu₂O its measured gap, but makes those of CuCl, CuBr and CuI 0.5 to 0.8 eV too wide.", "As the Fermi level rises through the gap, the defect's charge goes from +2 to 0, then −1, then −2. (+2/0) lies 1.03 eV above the valence-band top and 2.18 eV below the conduction-band bottom. It takes more than one electron at once (negative U), and there the charge +1 lies 0.88 eV higher. (0/−1) lies 2.06 eV above the valence-band top and 1.14 eV below the conduction-band bottom. (−1/−2) lies 2.72 eV above the valence-band top and 0.49 eV below the conduction-band bottom.", "Counting from the valence-band top, the study from r²SCAN's energies, in HSE06's gap of 2.5 eV, has (+2/0) at 0.58 eV; (0/−1) at 1.71 eV; (−1/−2) at 2.06 eV. That puts (+2/0) 1.88 eV, (0/−1) 0.76 eV and (−1/−2) 0.40 eV below HSE06's conduction-band bottom.", "At a charge of +2, one Al atom nearby moves 1.1 Å away from the site, and then has 1 S at 2.23 Å and 2 Se at 2.33 to 2.37 Å, while one other Al atom moves 1.1 Å away from the site. At a charge of 0, one Cu atom nearby moves 1.2 Å towards the site, and then has 1 Cu at 2.41 Å, 2 Se at 2.54 to 2.72 Å and 2 Al at 2.71 to 2.76 Å, while one other Cu atom moves 1.2 Å towards the site. At a charge of −1, with one unpaired electron and 73% of the atoms' spin on two Al, two Cu and two Se, one Cu atom nearby moves 1.3 Å towards the site, and then has 1 Cu at 2.36 Å, 2 Se at 2.55 to 2.82 Å and 2 Al at 2.63 Å, while one other Cu atom moves 1.3 Å towards the site. At a charge of −2, one Cu atom nearby moves 2.1 Å, into the empty site, and then has 2 Al at 2.31 to 2.38 Å and 1 Cu at 2.38 Å, while one other Cu atom moves 1.2 Å.", "At a charge of 0, DD-RSH-CAM leaves a force of 0.7 eV/Å, net of any in the perfect cell, on an atom, so that state might gain up to some tenths of an eV by relaxing.", "At a charge of −2 it has in effect become Cu on Se's site beside a vacancy of Cu. No barrier to that change was calculated, so a plain vacancy may persist, with other levels. Only the nearest neighbours are listed, so longer bonds may be left out."]}, "run_times": {"this_property": ["Our DFT code, r²SCAN DFPT permittivity and Born charges with their ground state (8 atoms, 96 k-points, further k-points of its own for the field's response): 49 s on 16 vCPUs (AMD EPYC).", "Our DFT code, RPA@r²SCAN dielectric matrix at one q-point with its ground state (8 atoms, 4 k-points, 692 empty bands, 150 eV screening cutoff): 14 s on 16 vCPUs (AMD EPYC).", "Our DFT code, DD-RSH-CAM single point (8 atoms, 60 k-points): 55 s on 16 vCPUs (AMD EPYC).", "Our DFT code, DD-RSH-CAM's screened stand-in single point with band energies (8 atoms, 60 k-points, bands at 2 k-points): 63 s on 16 vCPUs (AMD EPYC).", "Our DFT code, r²SCAN single point (8 atoms, 60 k-points): 9 s on 4 vCPUs (Intel Xeon).", "Our DFT code, HSE06 single point with band energies (8 atoms, 60 k-points, bands at 2 k-points): 64 s on 16 vCPUs (AMD EPYC).", "Our DFT code, r²SCAN single point with band energies (8 atoms, 135 k-points, bands at 4 k-points): 18 s on 4 vCPUs (Intel Xeon 6975P-C).", "Our DFT code, r²SCAN DFPT Γ-point phonons, permittivity and Born charges with their ground state (8 atoms, 96 k-points, further k-points of its own for the field's response): 1.9 min on 4 vCPUs (AMD EPYC 9R45).", "pydefect, finite-size charge corrections, 29 runs: 2 to 3 s each on 4 vCPUs, summing to 63 s.", "Its runs, timed or not, include those on the perfect crystal, and the semilocal search for the defect's structures."]}}